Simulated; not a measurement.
{"formula": "CuNbSe2", "space_group": "P6_3mc", "property": "electric field gradients and quadrupole couplings", "method": {"name": "r²SCAN", "program": "dft", "known_error": "In our tests on 74 crystals, 83 quadrupole couplings of various elements lay typically 10% from the measured ones, and within 25% four times in five, though small ones can be far off."}, "notes": ["The gradients are for atoms at rest. Vzz is the tensor's principal value of largest size. A coupling is the size of eQVzz/h, for the isotope's tabulated quadrupole moment Q (Stone, IAEA, INDC(NDS)-0833, 2021). A site's number counts its element's sites in the structure's order.", "The remaining notes are on the crystal's structure and ground state.", "r²SCAN puts Cu's and Ag's filled d levels too high, so such a compound's gap is typically 0.6 to 1.1 eV too narrow, and can close."], "caution": "Some of these results are doubtful; see the notes after them.", "values": {"sites": {"Cu": {"Vzz_1e21_V_per_m2": -4.19, "asymmetry": 0.0, "Vzz_axis": "along c (towards a neighbouring Se)", "isotope": "63Cu", "quadrupole_coupling_size_MHz": 22.3, "highest_NQR_line_MHz": 11.1}, "Nb": {"Vzz_1e21_V_per_m2": -3.17, "asymmetry": 0.0, "isotope": "93Nb", "quadrupole_coupling_size_MHz": 24.5, "highest_NQR_line_MHz": 4.09}, "Se1": {"Vzz_1e21_V_per_m2": -3.15, "asymmetry": 0.0}, "Se2": {"Vzz_1e21_V_per_m2": 1.13, "asymmetry": 0.0}}}, "structure": {"cell": {"a": 3.554, "c": 13.795}, "sites": [["Cu", "2b", "1/3", "2/3", 0], ["Nb", "2b", "1/3", "2/3", 0.2149], ["Se", "2b", "1/3", "2/3", 0.5928], ["Se", "2b", "1/3", "2/3", 0.8323]], "relaxed_in": "r²SCAN", "starting_structure": "a calculated one from the Alexandria database"}, "ground_state": {"method": "r²SCAN", "program": "dft", "energy_above_hull_meV_per_atom": 65, "magnetic_order": "none"}, "notes_on_the_results": {"notes": ["By Löwdin's projections, Cu's d orbitals hold 9.80 electrons, and dxy + dx²−y² − (dxz + dyz)/2 − dz² is +0.04, with z along the axis of Vzz. These counts move charge from anions to cations, so they compare only between sites with like neighbours, and to about 0.03 electron. A positive imbalance makes Vzz more positive, but uneven p orbitals, which aren't counted, often outweigh it.", "At Nb, Se1 and Se2, a coarser mesh of k-points may change the gradient by up to a quarter, or by 0.04 × 10²¹ V/m² where it is small."]}, "run_times": {"this_property": ["r²SCAN single point with electric field gradients (8 atoms, 3,174 k-points): 18 s on 16 vCPUs (AMD EPYC).", "r²SCAN single point with electric field gradients (8 atoms, 1,620 k-points): 34 s on 4 vCPUs (AMD EPYC).", "r²SCAN single point (8 atoms, 784 k-points): 27 s on 4 vCPUs (AMD EPYC).", "Together these used 8.9 vCPU-minutes."]}}